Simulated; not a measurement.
{"formula": "Ti4Mn2In5", "space_group": "P2/m", "property": "altermagnetism and spin splitting", "method": {"name": "r²SCAN", "program": "dft", "known_error": "Its classing of a given order agreed with a second analysis for all 137 antiferromagnets in our tests, so it is as sure as the calculated order and structure."}, "notes": ["The remaining notes are on the crystal's structure and ground state.", "r²SCAN can give a metal moments that are too large, or that the real one lacks, and can choose the wrong order."], "values": {"is_altermagnet": false, "largest_spin_moment_within_a_sphere_μB": 3.0}, "structure": {"cell": {"a": 7.462, "b": 3.098, "c": 9.031, "beta": 94.87}, "sites": [["Ti", "2m", 0.3002, 0, 0.1507], ["Ti", "2m", 0.2969, 0, 0.5677], ["Mn", "2n", 0.4209, 0.5, 0.3664], ["In", "1b", 0, 0.5, 0], ["In", "2n", 0.0399, 0.5, 0.3364], ["In", "2n", 0.3552, 0.5, 0.8633]], "relaxed_in": "r²SCAN", "starting_structure": "a calculated one from the Open Quantum Materials Database"}, "ground_state": {"method": "r²SCAN", "program": "dft", "energy_above_hull_meV_per_atom": 45, "magnetic_order": "antiferromagnetic"}, "notes_on_the_results": {"notes": ["In the calculated order, spins are parallel out to 6.72 Å, and opposed in all of the Mn–Mn pairs at 6.82 Å and in all at 6.92 Å. The real crystal's pattern can be another.", "It isn't an altermagnet, since a translation takes one spin's atoms to the other's, which makes the two spins' bands the same at every k-point. None of the orders that were searched is one."]}}